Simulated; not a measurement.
{"material": "amorphous SiO₂/largely crystalline HfO₂ with an oxide layer of 50% Po and 50% Y, at 3.6×10¹⁴ cations/cm²", "family": "thinner and thicker dipole layers between amorphous silica and largely crystalline hafnia", "design": {"dopant": "Y", "codopant": "Po", "share": 50, "cations": 4}, "added_cations_1e14_per_cm2": {"Po": 1.81, "Y": 1.81}, "method": "Learned potentials made this structure. NEP89 quenched the two films, and PET-MAD relaxed them, and then, with every mass set to 25 u, melted the middle of the stack at 5000 K, held it at 3200 K for 4.5 ps, cooled it to 1400 K in 9 ps and then to 100 K, and relaxed it. r²SCAN at 500 eV (PAW, Γ point, dipole correction) then relaxed it for up to 12 steps, towards 0.12 eV/Å. Atoms tagged 0 stayed where the potentials put them, and those tagged 2 moved as one body. The undoped stacks' and crystalline oxides' values were calculated beforehand in the DFT code, with the same PAW files. A threshold shift is the vacuum step of a blank, which is the same stack with a layer of HfO₂, less this stack's. The blank's layer has as many cations as this one. What HSE06 adds to the blank is taken from a blank with eight. No cell was tested for whether bonds still join the silica to the hafnia.", "check_against_measurements": "At this dose the method failed its check. With La, Al and Y, mean shifts from the blank were 0.165 V off, where predicting no shift gives 0.166, though the three came out in the measured order. From the stack with no layer, which wasn't the check's zero, they were 0.05 V off. The measured values were interpolated or scaled from other doses, and the other elements and quantities are unchecked at this one. No measured shift was compared for Po. Measured with Y alone, in other stacks: −0.14 V for 0.1 nm of its oxide, and −0.22 V for 0.7 nm (Zheng et al., IEEE Transactions on Electron Devices, 2022).", "limits": "There is no silicon channel, gate metal or fixed charge, and the layer was put at the interface by hand. The potentials have no explicit long-range electrostatics. PET-MAD's energies favour large dipoles more than r²SCAN's do, so it probably exaggerates differences between layers. The slab's free faces can set its gap. The melt's height is fixed by an assumed volume for each oxide, which the added thickness mostly repeats.", "note": "This is one small glass. Its step scatters from glass to glass by 0.6 to 1.2 V, depending on the layer, so only the mean of many is a prediction. A state's shares are as the DFT code divides it among the atoms, and another division would give other shares.", "zero_of_the_shifts": "The blank only adds HfO₂ to HfO₂, which should shift nothing, yet its vacuum step lies 0.21 ± 0.05 V from that of the stack with no layer, for an unknown cause. So the zero of these shifts is unsure by about that much, and those from the blank were mostly more negative than the measured ones.", "threshold_shift_of_all_cells_V": {"mean": -0.517, "standard_error": 0.073, "cells": 127, "mean_from_the_stack_with_no_layer": -0.297}, "r2SCAN": {"vacuum_step_hafnia_less_silica_eV": -0.367, "slab_gap_eV": 3.175, "highest_filled_state_shares": {"O": 0.94, "Si": 0.0, "Hf": 0.05, "Y": 0.0, "Po": 0.0}, "lowest_empty_state_shares": {"O": 0.43, "Si": 0.05, "Hf": 0.0, "Y": 0.0, "Po": 0.52}, "threshold_shift_V": -1.713, "largest_force_left_eV_per_angstrom": 0.09, "dopants": {"Po": {"effective_coordination_number": 3.5, "oxygen_bond_angstrom": 2.051, "share_of_its_oxygens_on_Si": 0.71, "share_of_its_oxygens_on_Hf": 0.43}, "Y": {"effective_coordination_number": 5.26, "oxygen_bond_angstrom": 2.255, "share_of_its_oxygens_on_Si": 0.45, "share_of_its_oxygens_on_Hf": 0.82}}, "Si_O_Si_bridges": 39, "oxygens_on_one_Si": 18, "O_O_bonds": 0}, "structure_from_the_learned_potentials": {"cell_angstrom": [10.5, 10.5, 28.0], "elements": "O O O O O Si O Si O O O O Si O Si O Si O Si O O O O Si O Si Si Si O Si O O O Si O Si Si O Si Si O O Si O O Si O Si O O O O O O O Si Si O O O O Si O O O O O O Si O O Si O Hf O O O O Hf Hf O O Hf O O Hf O O Hf O Hf O O O O O Hf O Hf O O O O O O O Hf O O O Hf Hf Hf O O Hf O Hf Hf O O O Hf Hf Hf O O O O O O Hf Hf Hf O O Hf O O O O O O Hf Y O Y Po O O O O O Po O", "tags": "00010111010101100110000000010110111000000010110111001100010111111011110112222121121122112121222212112222122121122112121222111122211211121111121211111111111", "positions_angstrom": [[1.98, 3.914, 7.97], [7.871, 2.614, 8.088], [5.545, 5.747, 6.592], [4.688, 9.831, 12.385], [4.013, 0.08, 6.012], [5.428, 3.333, 15.797], [5.755, 1.915, 9.863], [0.215, 5.893, 11.462], [9.98, 6.447, 5.21], [9.412, 2.878, 13.492], [4.756, 4.007, 8.36], [6.781, 1.026, 12.124], [0.583, 4.335, 8.7], [7.027, 9.905, 16.872], [4.032, 8.739, 11.449], [0.914, 9.46, 8.95], [7.845, 2.907, 6.473], [1.357, 5.988, 12.605], [2.15, 10.356, 9.524], [8.814, 4.104, 5.952], [8.344, 1.584, 5.638], [6.611, 7.559, 8.269], [1.002, 4.284, 5.556], [5.262, 9.753, 6.628], [1.362, 9.98, 6.436], [8.335, 0.04, 6.16], [10.143, 5.045, 6.051], [0.496, 2.504, 13.543], [5.351, 8.254, 6.005], [9.201, 5.759, 16.396], [4.113, 2.68, 16.697], [2.798, 0.661, 8.264], [9.446, 5.172, 12.241], [6.921, 0.945, 10.531], [3.308, 1.666, 12.749], [9.176, 7.733, 5.849], [5.084, 4.227, 6.79], [10.095, 8.07, 7.145], [2.203, 3.553, 6.382], [0.196, 9.522, 7.501], [6.27, 3.27, 6.222], [4.989, 9.603, 8.215], [2.414, 2.149, 11.478], [9.394, 0.018, 7.415], [8.431, 1.517, 10.281], [4.85, 3.292, 9.829], [2.123, 1.965, 6.077], [1.934, 7.299, 13.371], [1.12, 2.925, 12.063], [3.384, 2.98, 10.45], [6.756, 10.362, 6.499], [8.835, 9.25, 5.231], [3.145, 7.781, 12.405], [3.096, 9.308, 10.267], [10.26, 2.956, 8.872], [2.582, 0.539, 6.664], [6.294, 7.138, 6.722], [5.198, 7.996, 10.496], [7.734, 7.048, 6.041], [2.535, 7.109, 14.878], [8.256, 4.218, 10.067], [8.806, 4.349, 13.541], [8.943, 7.308, 16.023], [10.085, 7.344, 11.108], [1.735, 0.942, 10.626], [10.331, 5.324, 7.653], [5.498, 4.405, 10.841], [0.71, 5.118, 10.127], [8.743, 2.817, 9.395], [5.55, 4.91, 15.97], [3.7, 4.014, 5.974], [5.934, 8.752, 9.238], [5.415, 7.431, 19.195], [1.923, 7.301, 21.262], [5.42, 0.618, 22.79], [0.172, 0.931, 20.963], [5.42, 3.425, 22.728], [1.948, 7.46, 18.964], [8.924, 2.051, 21.257], [1.937, 6.634, 16.892], [2.021, 2.345, 19.031], [1.92, 0.618, 22.785], [5.52, 0.765, 17.307], [8.283, 5.082, 17.501], [5.424, 8.678, 22.736], [5.424, 7.302, 21.266], [7.923, 7.636, 13.209], [9.536, 10.147, 18.285], [3.674, 9.967, 22.361], [0.886, 8.469, 16.727], [0.174, 9.969, 22.359], [7.245, 4.372, 13.005], [3.672, 0.932, 20.97], [8.923, 5.866, 22.787], [5.418, 5.864, 22.789], [7.177, 8.71, 20.784], [3.738, 3.46, 18.655], [0.172, 6.184, 20.967], [0.095, 8.575, 18.655], [5.602, 8.137, 14.7], [1.921, 5.865, 22.783], [3.672, 6.185, 20.967], [1.919, 3.425, 22.722], [7.172, 6.186, 20.974], [1.646, 10.08, 18.982], [3.666, 3.455, 20.772], [0.17, 4.714, 22.352], [5.301, 2.08, 18.999], [0.172, 8.705, 20.781], [0.626, 8.336, 13.568], [5.174, 6.139, 17.524], [3.669, 4.715, 22.354], [5.421, 2.051, 21.26], [9.117, 2.171, 19.081], [3.188, 5.208, 17.638], [7.174, 9.968, 22.366], [5.454, 4.648, 18.773], [1.921, 2.05, 21.254], [5.168, 1.076, 13.254], [1.926, 8.676, 22.731], [8.921, 3.427, 22.726], [0.168, 3.456, 20.769], [3.995, 8.981, 15.405], [7.444, 8.428, 15.365], [0.316, 1.194, 18.487], [6.666, 7.418, 17.054], [7.171, 3.459, 20.774], [7.173, 0.936, 20.976], [8.924, 8.677, 22.739], [8.843, 7.656, 19.132], [2.408, 9.928, 14.715], [7.171, 4.716, 22.358], [7.028, 8.642, 18.613], [3.438, 9.128, 18.733], [9.017, 9.632, 14.554], [8.927, 0.619, 22.787], [0.445, 9.918, 15.252], [3.683, 10.372, 17.078], [6.604, 2.48, 16.586], [1.392, 3.218, 14.664], [0.577, 0.913, 13.82], [3.681, 8.709, 20.78], [0.276, 5.662, 16.82], [8.924, 7.304, 21.267], [7.409, 3.48, 18.506], [6.892, 9.909, 9.919], [2.644, 1.643, 15.288], [7.186, 5.436, 11.285], [3.791, 7.801, 17.097], [0.792, 0.973, 16.542], [5.043, 0.32, 15.105], [5.405, 9.946, 18.879], [8.997, 4.996, 14.956], [9.331, 8.825, 12.498], [5.144, 2.832, 14.309]]}, "structure_after_r2SCAN": {"cell_angstrom": [10.5, 10.5, 28.0], "elements": "O O O O O Si O Si O O O O Si O Si O Si O Si O O O O Si O Si Si Si O Si O O O Si O Si Si O Si Si O O Si O O Si O Si O O O O O O O Si Si O O O O Si O O O O O O Si O O Si O Hf O O O O Hf Hf O O Hf O O Hf O O Hf O Hf O O O O O Hf O Hf O O O O O O O Hf O O O Hf Hf Hf O O Hf O Hf Hf O O O Hf Hf Hf O O O O O O Hf Hf Hf O O Hf O O O O O O Hf Y O Y Po O O O O O Po O", "tags": "00010111010101100110000000010110111000000010110111001100010111111011110112222121121122112121222212112222122121122112121222111122211211121111121211111111111", "positions_angstrom": [[1.98, 3.914, 7.97], [7.871, 2.614, 8.088], [5.545, 5.747, 6.592], [4.589, 9.845, 12.199], [4.013, 0.08, 6.012], [5.698, 3.164, 15.611], [5.824, 1.938, 9.967], [0.288, 5.844, 11.444], [9.98, 6.447, 5.21], [9.422, 2.697, 13.279], [4.756, 4.007, 8.36], [6.951, 0.744, 12.091], [0.583, 4.335, 8.7], [7.256, 9.711, 16.67], [4.058, 8.651, 11.322], [0.914, 9.46, 8.95], [7.845, 2.907, 6.473], [1.453, 5.869, 12.565], [2.214, 10.265, 9.498], [8.814, 4.104, 5.952], [8.344, 1.584, 5.638], [6.611, 7.559, 8.269], [1.002, 4.284, 5.556], [5.262, 9.753, 6.628], [1.362, 9.98, 6.436], [8.335, 0.04, 6.16], [10.143, 5.045, 6.051], [0.501, 2.297, 13.407], [5.351, 8.254, 6.005], [9.41, 5.58, 16.241], [4.369, 2.513, 16.484], [2.798, 0.661, 8.264], [9.53, 5.097, 12.18], [7.014, 0.906, 10.503], [3.411, 1.692, 12.765], [9.176, 7.733, 5.849], [5.084, 4.227, 6.79], [10.095, 8.07, 7.145], [2.203, 3.553, 6.382], [0.196, 9.522, 7.501], [6.27, 3.27, 6.222], [4.989, 9.603, 8.215], [2.513, 2.074, 11.469], [9.394, 0.018, 7.415], [8.486, 1.558, 10.282], [4.89, 3.308, 9.843], [2.123, 1.965, 6.077], [2.07, 7.179, 13.278], [1.158, 2.794, 11.962], [3.427, 2.933, 10.421], [6.756, 10.362, 6.499], [8.835, 9.25, 5.231], [3.263, 7.634, 12.279], [3.114, 9.084, 10.088], [10.26, 2.956, 8.872], [2.582, 0.539, 6.664], [6.294, 7.138, 6.722], [5.322, 7.984, 10.474], [7.734, 7.048, 6.041], [2.749, 6.968, 14.736], [8.252, 4.279, 10.003], [8.898, 4.197, 13.416], [9.148, 7.103, 15.767], [10.205, 7.309, 11.086], [1.932, 0.771, 10.697], [10.331, 5.324, 7.653], [5.508, 4.471, 10.813], [0.78, 5.094, 10.103], [8.745, 2.857, 9.388], [5.822, 4.742, 15.776], [3.7, 4.014, 5.974], [5.985, 8.77, 9.204], [5.683, 7.212, 18.992], [2.189, 7.067, 21.054], [5.687, 0.384, 22.582], [0.439, 0.698, 20.756], [5.686, 3.191, 22.52], [2.195, 7.246, 18.76], [9.19, 1.817, 21.049], [2.179, 6.422, 16.741], [2.293, 2.134, 18.821], [2.187, 0.385, 22.577], [5.76, 0.566, 17.11], [8.505, 4.933, 17.378], [5.69, 8.444, 22.528], [5.69, 7.068, 21.059], [8.084, 7.613, 13.019], [9.867, 9.944, 17.869], [3.94, 9.733, 22.154], [1.161, 8.265, 16.538], [0.44, 9.735, 22.152], [7.325, 4.326, 12.929], [3.938, 0.699, 20.762], [9.189, 5.632, 22.579], [5.684, 5.631, 22.582], [7.443, 8.476, 20.577], [4.006, 3.252, 18.464], [0.438, 5.951, 20.76], [0.356, 8.391, 18.459], [5.751, 8.049, 14.482], [2.187, 5.631, 22.575], [3.938, 5.952, 20.759], [2.185, 3.192, 22.515], [7.438, 5.952, 20.767], [1.899, 9.879, 18.799], [3.932, 3.221, 20.565], [0.436, 4.48, 22.144], [5.564, 1.871, 18.791], [0.438, 8.472, 20.574], [0.803, 8.245, 13.487], [5.41, 5.94, 17.341], [3.935, 4.481, 22.146], [5.687, 1.817, 21.053], [9.346, 1.924, 18.88], [3.438, 4.992, 17.436], [7.44, 9.734, 22.158], [5.702, 4.441, 18.575], [2.187, 1.816, 21.046], [5.298, 0.965, 13.14], [2.192, 8.442, 22.523], [9.187, 3.193, 22.518], [0.434, 3.222, 20.561], [4.136, 8.83, 15.243], [7.616, 8.238, 15.16], [0.579, 1.022, 18.319], [6.882, 7.225, 16.828], [7.437, 3.226, 20.567], [7.439, 0.702, 20.768], [9.19, 8.444, 22.531], [9.097, 7.49, 18.908], [2.555, 9.853, 14.61], [7.437, 4.482, 22.151], [7.266, 8.428, 18.405], [3.696, 8.929, 18.552], [9.189, 9.501, 14.458], [9.193, 0.385, 22.579], [0.609, 9.788, 15.22], [3.921, 10.179, 16.919], [6.856, 2.289, 16.392], [1.364, 3.03, 14.54], [0.596, 0.7, 13.634], [3.947, 8.475, 20.572], [0.486, 5.502, 16.676], [9.19, 7.071, 21.06], [7.66, 3.276, 18.321], [6.99, 9.926, 9.778], [2.786, 1.579, 15.117], [7.209, 5.436, 11.281], [4.033, 7.603, 16.915], [1.054, 0.895, 16.374], [5.214, 0.178, 14.937], [5.659, 9.738, 18.684], [9.183, 4.725, 14.862], [9.54, 8.824, 12.443], [5.442, 2.718, 14.105]]}, "run_times": ["melt and quench of 2 cells with the learned potential PET-MAD, 64 runs (155 atoms): 2,011 to 4,575 s each on 4 vCPUs (AMD EPYC, Intel Xeon).", "r²SCAN relaxation, 128 runs (155 atoms): 317 to 1,698 s each on 16 vCPUs (AMD EPYC, Intel Xeon).", "HSE06 single point, 4 runs (155 atoms): 602 to 861 s each on 16 vCPUs (AMD EPYC)."]}